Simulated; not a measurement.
{"formula": "Na3Mn2PuO6", "space_group": "C2/m", "property": "band gap", "method": {"name": "HSE06, without phonons or spin–orbit coupling", "program": "dft", "known_error": "We have no test on such magnets, and in our tests on four magnetic dioxides of actinides HSE06 missed the measured gap by 0.3 eV on average."}, "notes": ["Whether the gap is direct is judged in the zone of the magnetic cell, which is twice as large as the crystal's primitive cell and folds its bands.", "Spin–orbit coupling, which is left out, splits a partly filled f shell, and may change this gap markedly.", "The remaining notes are on the crystal's structure and ground state.", "A partly filled 5f shell has several states in r²SCAN, and a calculation can end in one that is up to 0.1 eV per atom above the lowest, with another gap and another ranking of the magnetic orders.", "r²SCAN puts the filled 5f levels of plutonium too high and the empty ones too low, so the real gap may be much wider than r²SCAN's, as it was by 1.5 to 2 eV in our tests of three dioxides.", "r²SCAN+U can choose the wrong magnetic order, or give one to a crystal that really has none."], "caution": "The crystal's structure or ground state is in some doubt; see the notes after the results.", "values": {"band_gap_eV": 1.92, "gap_type": "indirect, but nearly direct", "least_direct_gap_eV": 1.95, "band_gap_with_spin_orbit_eV": null, "sizes_of_the_largest_moments_within_atomic_spheres_μB": {"Mn": 4.25, "Pu": 2.9, "O": 0.12}}, "structure": {"cell": {"a": 5.585, "b": 9.678, "c": 5.757, "beta": 108.6}, "sites": [["Na", "2a", 0, 0, 0], ["Na", "4g", 0, 0.3248, 0], ["Mn", "4h", 0, 0.1662, 0.5], ["Pu", "2d", 0, 0.5, 0.5], ["O", "4i", 0.249, 0, 0.7155], ["O", "8j", 0.234, 0.338, 0.7156]], "relaxed_in": "r²SCAN+U (U = 1.7 eV on Mn)", "starting_structure": "a calculated one from the Alexandria database"}, "ground_state": {"method": "r²SCAN+U", "program": "dft", "energy_above_hull_meV_per_atom": 29, "band_gap_eV": 0.79, "band_gap_with_spin_orbit_eV": 0.84, "magnetic_order": "antiferromagnetic"}, "notes_on_the_results": {"notes": ["HSE06 with spin–orbit coupling isn't set up here for magnets. The change that the coupling makes in r²SCAN+U would leave a gap of 1.97 eV, but what it does to this partly filled shell there needn't hold in HSE06.", "The remaining notes are on the crystal's structure and ground state.", "The ground state's moments on plutonium are the spins alone, without the orbital moments that spin–orbit coupling brings. The real moments on plutonium, and their order, may be quite different, or they may vanish."]}, "run_times": {"this_property": ["HSE06 single point with band energies, 2 runs (24 atoms, 32 k-points, bands at 9 k-points, spin-polarised): 34 to 43 min each on 16 vCPUs (Intel Xeon).", "PBEsol+U single point, 2 runs (24 atoms, 12 k-points, spin-polarised): 31 to 67 s each on 4 vCPUs (Intel Xeon).", "PBEsol+U search for the lowest filling of the orbitals (24 atoms, 12 k-points, spin-polarised, light settings): 5.9 min on 4 vCPUs (Intel Xeon).", "Together these used 21 vCPU-hours."]}}